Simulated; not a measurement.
{"formula": "SiSe2", "space_group": "Ibam", "property": "an insulator's gap by self-consistent GW, the same whatever the starting functional", "method": {"name": "QSGW, starting from the crystal as relaxed in r²SCAN+rVV10", "program": "VASP 6.6.1; our DFT code", "as_run": ["QSGW, by VASP on top of our DFT code's G₀W₀, on the structure that r²SCAN+rVV10 relaxed in our DFT code, without spin–orbit coupling or phonons. Starting from HSE06, the levels and orbitals are iterated in both G and the screening."], "by_quantity": ["band gap, least direct gap: QSGW"], "in_general": "Quasiparticle self-consistent GW iterates the levels and orbitals until they reproduce themselves, so it doesn't depend on the starting functional. Its screening lacks the attraction between electrons and holes and is too weak, so its gaps were 0.55 eV wider than measured ones on average over 154 crystals (Großmann and colleagues, 2025). Spin–orbit coupling and phonons, which both narrow gaps, are left out. Our DFT code calculates the first step and VASP the further cycles. Our own scripts extrapolate the first step in plane waves and k-points, add the cycles' change, corrected for their coarse mesh, and interpolate onto denser bands.", "caveats": ["Those differ slightly, which adds to the error of any difference between the runs, and can by itself fail a check."]}, "notes": ["QSGW, by VASP on top of our DFT code's G₀W₀, on the structure that r²SCAN+rVV10 relaxed in our DFT code, without spin–orbit coupling or phonons. Starting from HSE06, the levels and orbitals are iterated in both G and the screening."], "structure": {"cell": {"a": 5.999, "b": 9.57, "c": 5.849}, "sites": [["Si", "4a", 0, 0, 0.25], ["Se", "8j", 0.2146, 0.1244, 0]], "relaxed_in": "r²SCAN+rVV10", "starting_structure": "a measured one from the Crystallography Open Database"}, "values": {"band_gap_by_QSGW_in_eV": 4.05, "least_direct_gap_by_QSGW_in_eV": 4.29}, "notes_on_the_results": {"notes": ["Band gap by QSGW: 4.05 eV, indirect, from a point near k = (0.6, 0, 0) to the zone-boundary point k = (0, 1, 0). The least direct gap is 4.29 eV, at the zone-boundary point k = (0, 1, 0). Here k is in the reciprocal axes of the conventional cell.", "Between the two edge states HSE06 gives a gap of 2.63 eV, one step of GW from it gives 3.70 and QSGW gives 4.05."], "on_the_method": {"caveats": ["The numerical error is about ±0.09 eV, its largest part from the first step's extrapolations."], "uncertainty_of_the_calculation": {"band gap": "0.09 eV"}}}, "run_times": {"this_calculation": ["Our DFT code, G₀W₀@HSE06 quasiparticle energies with their ground state, 2 runs (6 atoms, 417 bands, 100 eV screening cutoff): 26 s (16 k-points) and 57 s (36 k-points) on 4 vCPUs (AMD EPYC).", "Our DFT code, G₀W₀@r²SCAN quasiparticle energies with their ground state (6 atoms, 4 k-points, 417 bands, 100 eV screening cutoff): 9 s on 4 vCPUs (Intel Xeon).", "Our DFT code, G₀W₀@r²SCAN quasiparticle energies with their ground state, 3 runs (6 atoms, 4 k-points): from 46 s (446 bands, 105 eV screening cutoff) to 6.0 min (1,634 bands, 260 eV screening cutoff) on 4 vCPUs (Intel Xeon), summing to 8.8 min.", "Our DFT code, r²SCAN+rVV10 single point with band energies (6 atoms, 72 k-points, bands at 12 k-points): 4 s on 4 vCPUs (Intel Xeon)."]}}